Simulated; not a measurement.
{"step": "MoO(acac)* → Mo(acac)* + O*", "abbreviations": {"acac": "acetylacetonate, C5H7O2"}, "face": "Mo(111)", "about": "Part of a network of reactions for the thermal atomic layer deposition of Mo on itself. The slab was cut from the crystal at rev-vdW-DF2's lattice (a = 3.149 Å), and is 9.7 Å thick, with its lowest 50% of atoms held. In rev-vdW-DF2 its surface energy is 8% above that of the lowest face that was tried, (110). In rev-vdW-DF2's tests of this slab with Cl, CO and an adatom, a finer k-mesh than the energies' moved an energy of adsorption by up to 0.03 eV (1.5%), a wider cell (where the site was the same) by 0.010 eV (0.6%), and more held layers by 0.06 eV (3.7%), where the percentages are of those energies' mean size.", "method": "Plane-wave PAW DFT in our DFT code. rev-vdW-DF2 made the structures and vibrations, from starts that learned potentials proposed, and r²SCAN+rVV10, optB88-vdW and RPBE are single points on those structures. optB88-vdW is close kin to rev-vdW-DF2, so their agreement shows little, and RPBE has no dispersion, so it binds large fragments too weakly. A star marks what is adsorbed. Each fragment is alone in its cell on a clean face, where a film that grows is crowded and rough. Energies are electronic, with no zero-point energy unless they say so. The slab is Mo84, with its lowest 42 atoms held, in a cell of 1.20 nm² by 27.5 Å, with a dipole correction. Its k-mesh is 2×2 shifted for structures and 3×3 shifted for energies, which are extrapolated from a Gaussian smearing of 0.2 eV. Each energy had a search for lower electronic states. rev-vdW-DF2's also tested for a magnet, and the other methods have spin only where it found one. Wavenumbers are with the slab held still, so by the reduced mass the stretch of a bond to one of its atoms is too low, by up to about half where that atom is much the lighter. Reactants and products are each at their lowest found, and apart, from runs that aren't among those timed here. Atoms count as bonded within 1.22 times the sum of their covalent radii plus 0.1 Å, and hollows of different stacking aren't told apart.", "search": "The learned potential PET-MAD began 18 scans and 40 guesses with the bonds half made, and refined the lowest, which it also tried at 24 other places. Another learned potential climbed from 32 copies of the lowest tops. DFT tried 3 of the lowest paths, and a lower one may exist. Moves between sites and conformers are taken to be faster than the step. One calculator jumped between all these structures, which is the likely cause of any warning on its trajectory's energy.", "known_errors": ["Against 15 barriers of small molecules on Ru, Rh, Ir and NiAl, derived from measurements (three are those of functionals that match molecular beams, one of them RPBE), the mean absolute error was 0.41 eV (46% of the mean size) in rev-vdW-DF2, 0.50 (55%) in r²SCAN+rVV10, 0.35 (39%) in optB88-vdW and 0.16 (18%) in RPBE. On average rev-vdW-DF2 put the 7 from the gas 0.56 eV (77%) too low, the 5 splittings on the surface 0.29 eV (31%) too low and the 3 recombinations 0.28 eV (22%) too high. In rev-vdW-DF2, 29 differences between them of over 0.2 eV (0.87 on average) were 58% off, and 86% had the right sign. So rev-vdW-DF2 missed our pass mark (0.2 eV and 25%, with differences under 50% off and 85% right in sign). RPBE met it. Trends between faces are barely tested. No measured case had a halogen, a precursor or a large ligand, or was on Mo or a silicide.", "In all 26 whole reactions that were checked against tabulated enthalpies (of metal halides, carbonyls and RuO₄), all four methods put the way from the gaseous precursor to the film too far uphill, by a mean 1.6 to 1.9 eV a molecule (47% to 57% of the mean size). Their spread doesn't show this error, and how it's shared among the steps is unknown.", "A random 162 steps were searched again on PET-MAD alone, about three times as hard and from another seed. In rev-vdW-DF2 its top was over 0.1 eV lower (about 14% of a typical barrier) in 24, and that much higher in 11. Only 10 of the lower ones were converged saddles that lead to the products, and those were at most 0.5 eV lower.", "As a test of the program alone, VASP made r²SCAN+rVV10 single points on the same structures for 1099 steps of smaller fragments without spin. Its barriers differed from our DFT code's by a mean 0.004 eV (0.6% of their mean size), and by at most 0.03."], "outcome": "The top is a saddle that was converged on DFT's forces, with a negative curvature along its mode. DFT relaxations from its two sides gave the structures before and after it. Those could stop at 0.05 eV/Å, so either may be a shelf and no true minimum.", "top_above_the_reactants_eV": {"rev-vdW-DF2": 0.86, "r²SCAN+rVV10": 1.01, "optB88-vdW": 0.87, "RPBE": 0.6, "range": "0.41 eV, 49% of their mean size (0.15 eV without RPBE)"}, "reaction_energy_eV": {"rev-vdW-DF2": 0.26, "r²SCAN+rVV10": 0.31, "optB88-vdW": 0.32, "RPBE": 0.37, "range": "0.11 eV, 35% of their mean size (0.06 eV without RPBE)", "signs": "agree"}, "rates": {"about": "By transition-state theory, at kT/h over the highest in free energy of the top and the two sides, with no tunnelling, diffusion or count of equivalent paths. Where two fragments meet, a constant is per site, and is to be multiplied by both coverages. The adsorbate's atoms vibrate harmonically on a rigid slab, with imaginary modes and those under 50 cm⁻¹ raised to that, which understates the entropy of what is loosely bound.", "°C": [200, 300, 400], "forward": {"rev-vdW-DF2_zero_point_change_to_the_top_eV": -0.05, "rev-vdW-DF2_prefactor_over_the_top_at_300_°C_per_s": "1.1e+13", "log10_rate_constant_per_s": {"rev-vdW-DF2": [4.4, 5.9, 7.0], "r²SCAN+rVV10": [2.8, 4.6, 5.9], "optB88-vdW": [4.3, 5.8, 6.9], "RPBE": [7.1, 8.2, 8.9], "range": [4.3, 3.6, 3.0], "range_without_RPBE": [1.6, 1.3, 1.1]}}, "backward": {"rev-vdW-DF2_zero_point_change_to_the_top_eV": -0.01, "rev-vdW-DF2_prefactor_over_the_top_at_300_°C_per_s": "8.1e+12", "log10_rate_constant_per_s": {"rev-vdW-DF2": [6.6, 7.7, 8.5], "r²SCAN+rVV10": [5.5, 6.8, 7.7], "optB88-vdW": [7.2, 8.2, 8.9], "RPBE": [10.5, 10.9, 11.2], "range": [5.0, 4.1, 3.5], "range_without_RPBE": [1.7, 1.4, 1.2]}}}, "in_rev-vdW-DF2": {"apart": {"MoO(acac)*": "Mo to 7 Mo; C to 2 Mo; O to 1 Mo (×2); C to 1 Mo (×2); O to 2 Mo", "Mo(acac)*": "Mo to 7 Mo; C to 1 Mo (×2); O to 1 Mo (×2); C to 2 Mo", "O*": "O to 4 Mo"}, "along_the_path": {"before": {"eV_against_the_top_on_the_structures_mesh": -0.54, "parting_Mo1–O16_Å": 1.97, "bonded": "Mo to 7 Mo; C to 1 Mo (×2); O to 1 Mo (×3); C to 2 Mo"}, "top": {"eV_against_the_top_on_the_structures_mesh": 0.0, "parting_Mo1–O16_Å": 3.58, "bonded": "Mo to 7 Mo; C to 1 Mo (×2); O to 1 Mo (×3); C to 2 Mo"}, "after": {"eV_against_the_top_on_the_structures_mesh": -0.69, "parting_Mo1–O16_Å": 4.25, "bonded": "Mo to 7 Mo; C to 1 Mo (×2); O to 1 Mo (×2); C to 2 Mo; O to 2 Mo"}}, "at_the_top": {"bonds_to_the_slab_Å": {"Mo1–Mo(s)": [2.5, 2.66, 2.68, 2.69, 3.0, 3.08, 3.08], "C6–Mo(s)": [2.4], "O7–Mo(s)": [2.12], "C8–Mo(s)": [2.29, 2.62], "C10–Mo(s)": [2.31], "O15–Mo(s)": [2.12], "O16–Mo(s)": [1.74]}, "own_bonds_Å": {"C2–C6": 1.51, "Mo1–O7": 2.15, "C6–O7": 1.37, "C6–C8": 1.46, "C8–C10": 1.47, "C10–C11": 1.51, "Mo1–O15": 2.13, "C10–O15": 1.38}, "bader_charge_e": -1.89, "bader_charges_e": {"Mo1": 0.52, "C2": 0.02, "C6": 0.41, "O7": -1.08, "C8": -0.26, "C10": 0.38, "C11": 0.02, "O15": -1.07, "O16": -0.88}, "work_function_eV": {"clean": 4.27, "with_it": 4.27}, "d_band_centre_of_the_bonded_atoms_when_clean_eV": -0.16, "largest_move_of_a_slab_atom_Å": 0.34, "wavenumbers_cm-1": "100i 69 108 124 130 133 150 188 206 215 227 240 256 263 276 370 379 429 455 516 534 610 753 796 803 924 963 970 993 1002 1056 1154 1209 1234 1324 1336 1338 1409 1413 1414 1417 2714 2892 2895 2955 2962 2997 3001", "structure_Å": "Mo1 0.00 0.00 0.95; C2 -3.74 -1.62 2.58; H3 -3.49 -2.68 2.48; H4 -3.75 -1.37 3.66; H5 -4.74 -1.44 2.17; C6 -2.71 -0.74 1.90; O7 -1.42 -1.13 2.11; C8 -3.06 0.66 1.67; H9 -4.09 0.88 2.05; C10 -2.16 1.80 1.89; C11 -2.73 2.98 2.65; H12 -2.06 3.85 2.59; H13 -2.86 2.71 3.72; H14 -3.71 3.26 2.24; O15 -0.82 1.59 2.11; O16 3.40 -0.65 1.84; Mo(s) 0.04 0.00 -1.55; Mo(s) -2.55 0.49 -0.56; Mo(s) 0.87 -2.46 -0.69; Mo(s) 1.73 1.96 -0.70; Mo(s) -0.76 2.46 0.18; Mo(s) 2.55 -0.49 0.34; Mo(s) -1.60 -2.01 0.18; Mo(s) -5.10 1.02 0.07"}}, "run_times": ["a search for a fragment's poses with the learned potential PET-MAD (100 atoms): 889 s on 16 vCPUs (Intel Xeon).", "a search for a step's saddles with the learned potential PET-MAD (100 atoms): 729 s on 16 vCPUs (AMD EPYC).", "rev-vdW-DF2 search for a saddle and its ends in our DFT code, with the learned potential PET-MAD choosing the steps, 2 runs (100 atoms): 1,261 to 1,447 s each on 16 vCPUs (AMD EPYC).", "rev-vdW-DF2 relaxation of a slab in our DFT code (84 atoms): 71 s on 16 vCPUs (Intel Xeon).", "rev-vdW-DF2 single point on a slab in our DFT code, with a search for lower electronic states, 3 runs (84 to 100 atoms): 73 to 1,273 s each on 16 vCPUs (AMD EPYC, Intel Xeon).", "r²SCAN+rVV10 single point on a slab in our DFT code, with a search for lower electronic states, 2 runs (84 to 100 atoms): 220 to 224 s each on 16 vCPUs (AMD EPYC).", "optB88-vdW single point on a slab in our DFT code, with a search for lower electronic states, 2 runs (84 to 100 atoms): 70 to 230 s each on 16 vCPUs (AMD EPYC, Intel Xeon).", "RPBE single point on a slab in our DFT code, with a search for lower electronic states, 2 runs (84 to 100 atoms): 80 to 93 s each on 16 vCPUs (AMD EPYC, Intel Xeon).", "searches for saddles and their ends with a learned potential, and not DFT (100 atoms): 32 s on one shared H100.", "rev-vdW-DF2 force constants of an adsorbate by finite differences in our DFT code, 3 runs (100 atoms): 1,016 to 2,208 s each on 16 vCPUs (AMD EPYC, Intel Xeon)."]}